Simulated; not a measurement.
{"formula": "CsNaLaF5", "space_group": "C2/c", "property": "band gap", "method": {"name": "HSE06, without phonons or spin–orbit coupling, but for the values that name the coupling", "program": "dft"}, "notes": ["Coordinates of k are in the reciprocal axes of the conventional cell."], "values": {"band_gap_eV": 8.03, "gap_type": "indirect, but nearly direct", "valence_top_at": "zone-boundary point k = (0, 1, 0)", "conduction_bottom_at": "Γ", "least_direct_gap_eV": 8.05, "least_direct_gap_at": "Γ", "band_gap_with_spin_orbit_eV": 8.0}, "structure": {"cell": {"a": 8.067, "b": 11.132, "c": 8.938, "beta": 112.83}, "sites": [["Cs", "4e", 0, 0.3354, 0.25], ["Na", "4e", 0, 0.6855, 0.25], ["La", "4a", 0, 0, 0], ["F", "4e", 0, 0.0677, 0.25], ["F", "8f", 0.091, 0.1919, 0.6012], ["F", "8f", 0.2021, 0.4416, 0.9073]], "relaxed_in": "r²SCAN", "starting_structure": "a calculated one from the Alexandria database"}, "ground_state": {"method": "r²SCAN", "program": "dft", "energy_above_hull_meV_per_atom": 109, "band_gap_eV": 6.8, "magnetic_order": "none"}, "notes_on_the_results": {"notes": ["The gap with spin–orbit coupling is HSE06's, less the 0.03 eV that the coupling takes from the gap in r²SCAN on this structure."], "on_the_method": {"known_error": "In our tests on 19 halides to which it gave over 6 eV, HSE06 was 2 eV narrower than the measured gap on average."}}, "run_times": {"this_property": ["HSE06 single point with band energies (16 atoms, 18 k-points, bands at 5 k-points): 24 s on 16 vCPUs (Intel Xeon).", "r²SCAN+SOC single point with band energies (16 atoms, 30 k-points, with a search for the band edges over many further k-points): 48 s on 16 vCPUs (Intel Xeon).", "Together these used 19 vCPU-minutes.", "Of these, the runs added for a study of the band edges with spin–orbit coupling (methods run: r²SCAN+SOC) used 13 vCPU-minutes.", "A calculation may also rest on runs that weren't added for it."]}}